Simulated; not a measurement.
{"formula": "Sr3EuN2I2", "space_group": "P3m1", "property": "effective masses", "method": {"name": "r²SCAN+rVV10 without spin–orbit coupling or phonons, as the bare bands' conductivity masses, averaged over each edge's carriers at 300 K", "program": "The DFT code and BoltzTraP2 26.3.1", "known_error": "We have no test on magnets or on bands as narrow as its holes', whose masses depend strongly on the functional, and whose real carriers often hop as small polarons."}, "notes": ["A carrier's mass is the harmonic mean over directions.", "The distance to the next band is the least at one k-point, among the states within 0.1 eV of the edge.", "A density-of-states mass is that of one band with both spins which would hold as many carriers.", "The moments are held in their order, which a real crystal may have lost at 300 K. Another order, even of nearly the same energy, can halve or double a heavy mass.", "Values are capped at 50 mₑ. A heavier mass is only rough, and the interpolation's noise can make it far too light.", "r²SCAN+rVV10 puts europium's filled 4f states too high, so the holes here may be theirs where a real crystal's aren't.", "Coordinates of k are in the reciprocal axes of the conventional cell.", "The remaining notes are on the crystal's structure and ground state.", "r²SCAN can make the volume of a compound of divalent Eu 5% too small.", "r²SCAN puts europium's filled 4f states too high, so the real gap may be much wider than r²SCAN's.", "The ground state's two gaps alone don't show whether spin–orbit coupling has inverted the bands.", "With spin–orbit coupling a gap in r²SCAN+rVV10 is usually too narrow, unless the bands are inverted, so it needn't be nearer the real one than the gap without.", "r²SCAN+rVV10 can choose the wrong magnetic order, or give one to a crystal that really has none."], "caution": "Some of these results are doubtful; see the notes after them.", "values": {"electron_mass_mₑ": 0.89, "electron_masses_by_direction_mₑ": {"in the ab plane": 0.61, "along c": 13}, "electron_density_of_states_mass_mₑ": 1.5, "effective_density_of_conduction_states_at_300_K_per_cm3": 4.7e+19, "conduction_bottom_at": "M", "distance_to_the_next_conduction_band_of_its_spin_eV": 0.49, "distance_to_the_conduction_bottom_of_the_other_spin_eV": 0.32, "hole_mass_mₑ": "over 50", "hole_masses_by_direction_mₑ": {"in the ab plane": 46, "along c": "over 50"}, "hole_density_of_states_mass_mₑ": 24, "effective_density_of_valence_states_at_300_K_per_cm3": 3e+21, "valence_top_at": "near k = (0.23, 0.23, 0.5)", "distance_to_the_next_valence_band_of_its_spin_eV": 0.0, "distance_to_the_valence_top_of_the_other_spin_eV": 1.73}, "structure": {"cell": {"a": 3.959, "c": 15.343}, "sites": [["Sr", "1a", 0, 0, 0], ["Sr", "1a", 0, 0, 0.3322], ["Sr", "1b", "1/3", "2/3", 0.504], ["Eu", "1b", "1/3", "2/3", 0.8307], ["N", "1c", "2/3", "1/3", 0.4171], ["N", "1c", "2/3", "1/3", 0.9115], ["I", "1a", 0, 0, 0.6697], ["I", "1b", "1/3", "2/3", 0.1645]], "relaxed_in": "r²SCAN+rVV10", "starting_structure": "a calculated one from the Open Quantum Materials Database"}, "ground_state": {"method": "r²SCAN+rVV10", "program": "dft", "energy_above_hull_meV_per_atom": 12, "magnetic_order": "ferromagnetic", "kind_of_order_is_decided_in_this_method": false}, "notes_on_the_results": {"notes": ["Spin–orbit coupling, which is left out, takes much of r²SCAN+rVV10's gap, so the real masses may be far from these, and even several times lighter.", "Holes, whose edge lies at a point near k = (0.23, 0.23, 0.5): 46.4 mₑ in the ab plane and 17000 along c, with a harmonic mean of 70. Their density-of-states mass, that of one band with both spins which would hold as many carriers as all their valleys do, is 24.2 mₑ. At the edge's own wavevector, the next band of its spin lies 0.10 eV lower. Among the states within 0.1 eV of the edge, that vertical distance falls to zero. The other spin's edge lies about 1.73 eV lower.", "The gap of these bands, 0.20 eV, is well under HSE06's, 1.56, so their edges may be other states than the real ones, or have other shapes.", "The remaining notes are on the crystal's structure and ground state.", "The magnetic order is undecided, since the lowest states are too close to rank with confidence."]}, "run_times": {"this_property": ["r²SCAN+rVV10 single point with band energies, 6 runs (8 atoms, 288 k-points, spin-polarised): from 11 s (bands at 140 k-points) to 47 s (bands at 320 k-points) on 16 vCPUs, summing to 2.2 min.", "BoltzTraP2, band interpolation and Boltzmann transport (8 atoms, 9 bands, 251 irreducible k-points): 5 s on 4 vCPUs (AMD EPYC).", "Together these used 36 vCPU-minutes."]}}